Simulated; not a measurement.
{"formula": "BiCuMgS3", "space_group": "P2_1/m", "property": "electric field gradients and quadrupole couplings", "method": {"name": "r²SCAN", "program": "dft", "known_error": "In our tests on 74 crystals, 83 quadrupole couplings of various elements lay typically 10% from the measured ones, and within 25% four times in five, though small ones can be far off."}, "notes": ["The gradients are for atoms at rest. Vzz is the tensor's principal value of largest size. A coupling is the size of eQVzz/h, for the isotope's tabulated quadrupole moment Q (Stone, IAEA, INDC(NDS)-0833, 2021, and for Bi arXiv:2503.19488). A site's number counts its element's sites in the structure's order. The gradients are calculated with harder PAW data than usual, which can change the gradients at elements other than Bi by about a tenth.", "Spin–orbit coupling is left out, which can move the gradients at and beside Bi. In our tests it moved some heavy elements' by next to nothing, and Bi's in Bi₂Se₃ by over half.", "The remaining notes are on the crystal's structure and ground state.", "The ground state's two gaps alone don't show whether spin–orbit coupling has inverted the bands.", "r²SCAN puts Cu's and Ag's filled d levels too high, so such a compound's gap is typically 0.6 to 1.1 eV too narrow, and can close.", "With spin–orbit coupling a gap in r²SCAN is usually too narrow, unless the bands are inverted, so it needn't be nearer the real one than the gap without."], "caution": "Some of these results are doubtful; see the notes after them.", "values": {"sites": {"Bi": {"Vzz_1e21_V_per_m2": 9.9, "asymmetry": 0.99, "isotope": "209Bi", "quadrupole_coupling_size_MHz": 101, "highest_NQR_line_MHz": 15.4}, "Cu": {"Vzz_1e21_V_per_m2": 5.67, "asymmetry": 0.36, "isotope": "63Cu", "quadrupole_coupling_size_MHz": 30.2, "highest_NQR_line_MHz": 15.4}, "Mg": {"Vzz_1e21_V_per_m2": -1.9, "asymmetry": 0.1, "isotope": "25Mg", "quadrupole_coupling_size_MHz": 9.12, "highest_NQR_line_MHz": 2.73}, "S1": {"Vzz_1e21_V_per_m2": 3.45, "asymmetry": 0.54, "isotope": "33S", "quadrupole_coupling_size_MHz": 5.79, "highest_NQR_line_MHz": 3.03}, "S2": {"Vzz_1e21_V_per_m2": -7.26, "asymmetry": 0.01, "isotope": "33S", "quadrupole_coupling_size_MHz": 12.2, "highest_NQR_line_MHz": 6.09}, "S3": {"Vzz_1e21_V_per_m2": 2.14, "asymmetry": 0.79, "isotope": "33S", "quadrupole_coupling_size_MHz": 3.58, "highest_NQR_line_MHz": 1.97}}}, "structure": {"cell": {"a": 7.793, "b": 3.857, "c": 8.235, "beta": 103.99}, "sites": [["Bi", "2e", 0.1905, 0.25, 0.2154], ["Cu", "2e", 0.0888, 0.25, 0.566], ["Mg", "2e", 0.6665, 0.25, 0.1682], ["S", "2e", 0.0993, 0.25, 0.8631], ["S", "2e", 0.5734, 0.25, 0.8517], ["S", "2e", 0.766, 0.25, 0.4816]], "relaxed_in": "r²SCAN", "starting_structure": "a calculated one from the Alexandria database"}, "ground_state": {"method": "r²SCAN", "program": "dft", "energy_above_hull_meV_per_atom": 78, "magnetic_order": "none"}, "notes_on_the_results": {"notes": ["By Löwdin's projections, Bi's p orbital along the axis of Vzz holds 0.68 electrons, and the two across it 0.72 each on average. These counts move charge from anions to cations, so they compare only between sites with like neighbours, and to about 0.03 electron. In our tests an imbalance of under 0.2 electron followed the gradient poorly.", "Where the asymmetry is near 1, Vzz's sign and axis say little."]}, "run_times": {"this_property": ["r²SCAN single point with electric field gradients (12 atoms, 168 k-points, 800 eV cutoff): 53 s on 4 vCPUs (AMD EPYC).", "r²SCAN single point (12 atoms, 168 k-points): 27 s on 4 vCPUs (AMD EPYC).", "Together these used 5.3 vCPU-minutes."]}}